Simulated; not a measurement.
{"formula": "Ti4Co5Ga", "space_group": "P4/mmm", "property": "plasma frequency and Fermi velocity", "method": {"name": "r²SCAN", "program": "The DFT code and BoltzTraP2 26.3.1", "known_error": "In our tests on 28 metals, its plasma frequencies missed the measured ones by 13% in the median and were mostly too high, most of all in the magnets Fe and FeSn, at 1.7 and 2.6 times the measured."}, "notes": ["BoltzTraP2 interpolated the bands from 162 irreducible k-points. The sums over the Fermi surface are at 300 K, without spin–orbit coupling. The plasma frequency is Drude's, unscreened. All electrons are taken to have one mean free path λ, which isn't calculated. Correlations that make electrons heavier are left out.", "These are the figures of the magnetic order that is given, and can change much with that order.", "The remaining notes are on the crystal's structure and ground state.", "r²SCAN puts the magnetic metals Cr, Fe and Co too low in energy beside many of their compounds, so one that has been made can seem unstable, most of all where that element is among its competing phases.", "r²SCAN can give a metal moments that are too large, or that the real one lacks, and can choose the wrong order."], "structure": {"cell": {"a": 2.974, "c": 14.688}, "sites": [["Ti", "2g", 0, 0, 0.1025], ["Ti", "2g", 0, 0, 0.3076], ["Co", "1c", 0.5, 0.5, 0], ["Co", "2h", 0.5, 0.5, 0.2039], ["Co", "2h", 0.5, 0.5, 0.4027], ["Ga", "1b", 0, 0, 0.5]], "relaxed_in": "r²SCAN", "starting_structure": "a calculated one from the Alexandria database"}, "values": {"plasma_frequency_eV": 3.66, "rms_fermi_velocity_1e5_m_per_s": 3.8, "resistivity_times_mean_free_path_1e-16_ohm_m2": 14.7, "lowest_plasma_frequency_eV": 2.86, "highest_plasma_frequency_eV": 4.01, "resistivity_times_mean_free_path_along_best_axis_1e-16_ohm_m2": 12.4, "resistivity_times_mean_free_path_along_worst_axis_1e-16_ohm_m2": 23.5, "spin_polarisation_of_current_percent": 61}, "ground_state": {"method": "r²SCAN", "program": "dft", "energy_above_hull_meV_per_atom": 57, "magnetic_order": "ferromagnetic"}, "notes_on_the_results": {"notes": ["The plasma frequency is 4.01 eV in the ab plane and 2.86 along c, with a root mean square of 3.66.", "The resistivity times λ is 12.4 × 10⁻¹⁶ Ω m² in the ab plane and 23.5 along c, with a harmonic mean of 14.7.", "The mean plasma frequency is 3.28 eV for the majority spin and 1.62 eV for the minority spin, which add in squares. In these sums the two spins have 0.39 and 0.07 states per eV and atom, with root-mean-square velocities of 3.71 and 4.25 × 10⁵ m/s. With one relaxation time, the current's spin polarisation is 61%, in favour of the majority spin."]}, "run_times": {"this_property": ["r²SCAN single point with band energies, 3 runs (10 atoms, 676 k-points, spin-polarised): from 15 s (bands at 77 k-points) to 32 s (bands at 320 k-points) on 16 vCPUs (AMD EPYC), summing to 66 s.", "BoltzTraP2, band interpolation and Boltzmann transport, 2 runs (10 atoms, 15 bands): 6 s (77 irreducible k-points) and 6 s (162 irreducible k-points) on 4 vCPUs (AMD EPYC).", "Together these used 18 vCPU-minutes."]}}